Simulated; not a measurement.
{"formula": "Bi4V2O11", "space_group": "P-1", "property": "phonon spectrum", "method": {"name": "harmonic phonons by finite displacements in r²SCAN", "program": "The DFT code for the forces and phonopy 4.13 for the interpolation, with our own scripts for the force constants and sums", "known_error": "In our tests of r²SCAN on insulators without moments, the highest optical frequency at Γ, without any longitudinal shift, was typically 1.3% from the measured one (91 crystals) and the entropy at 298 K 1.2% (62), with nine in ten within about 6 and 4%, but one soft polar mode was 30% too low."}, "notes": ["The force constants are from frozen waves at 8 distinct wavevectors, on a superlattice that is at least 11 Å across.", "The LO–TO splitting is from Born charges and ε∞ found by perturbation theory with r²SCAN.", "The optical frequencies at Γ are without the shift of the longitudinal modes.", "The sums over the modes are given whether or not the crystal survives to each temperature, and leave out anharmonicity and thermal expansion.", "An instability between the calculated wavevectors could be missed, as could a weak one to a uniform strain.", "The Debye temperature is that of a Debye spectrum with the same mean frequency, and can lie far from the usual one, which rests on the sound waves.", "Wavevectors q are in the reciprocal axes of the conventional cell.", "The vibrations are calculated without spin–orbit coupling, which can shift them with such heavy atoms."], "caution": "Some of these results are doubtful; see the notes after them.", "structure": {"cell": {"a": 5.675, "b": 5.665, "c": 8.167, "alpha": 72.41, "beta": 86.84, "gamma": 85.68}, "sites": [["Bi", "2i", 0.2508, 0.4685, 0.6642], ["Bi", "2i", 0.2617, 0.085, 0.346], ["V", "2i", 0.2283, 0.7528, 0.0264], ["O", "1a", 0, 0, 0], ["O", "2i", 0.0168, 0.7629, 0.4939], ["O", "2i", 0.1142, 0.4876, 0.1516], ["O", "2i", 0.3386, 0.7291, 0.8324], ["O", "2i", 0.4376, 0.8053, 0.1438], ["O", "2i", 0.4877, 0.2574, 0.4879]], "relaxed_in": "r²SCAN", "starting_structure": "a calculated one from the Alexandria database"}, "values": {"has_imaginary_modes": false, "highest_frequency_cm-1": 953, "optical_frequencies_at_gamma_cm-1": [49, 53, 56, 67, 82, 87, 88, 92, 103, 112, 124, 124, 139, 141, 144, 150, 158, 191, 200, 223, 227, 233, 237, 263, 288, 298, 302, 306, 324, 330, 337, 346, 365, 367, 397, 408, 425, 433, 466, 501, 513, 717, 775, 784, 824, 836, 895, 906], "highest_longitudinal_frequency_at_gamma_cm-1": 953, "frequencies_at_zone_boundary_cm-1": {"q = (0, 0, 1/2)": [32, 34, 39, 52, 60, 70, 77, 80, 82, 85, 97, 113, 116, 124, 132, 133, 148, 153, 157, 179, 194, 197, 202, 238, 239, 241, 263, 285, 292, 294, 315, 329, 334, 344, 347, 353, 371, 400, 409, 424, 465, 495, 516, 521, 717, 775, 789, 824, 884, 895, 953], "q = (1/2, 1/2, 1/2)": [39, 45, 50, 53, 60, 63, 67, 72, 78, 79, 97, 102, 103, 127, 141, 144, 152, 155, 166, 168, 191, 212, 226, 244, 277, 280, 296, 301, 307, 316, 332, 333, 336, 369, 373, 379, 381, 404, 405, 424, 457, 460, 476, 477, 730, 786, 795, 821, 867, 902, 904], "q = (0, 1/2, 0)": [39, 49, 52, 56, 58, 69, 72, 87, 88, 98, 103, 107, 114, 125, 129, 132, 138, 142, 174, 175, 180, 203, 212, 223, 236, 257, 277, 300, 315, 315, 337, 347, 356, 360, 361, 371, 382, 396, 400, 411, 430, 450, 499, 510, 764, 776, 815, 820, 842, 896, 910], "q = (1/2, 0, 1/2)": [40, 48, 49, 61, 63, 65, 66, 83, 89, 94, 100, 103, 114, 122, 124, 139, 141, 151, 175, 178, 181, 192, 212, 214, 243, 267, 292, 307, 315, 323, 330, 333, 342, 350, 364, 375, 384, 390, 411, 426, 449, 455, 482, 490, 738, 797, 801, 831, 847, 900, 912], "q = (0, 1/2, 1/2)": [40, 42, 47, 54, 63, 69, 72, 81, 87, 92, 99, 105, 121, 126, 128, 134, 147, 153, 164, 174, 184, 203, 207, 215, 243, 252, 293, 299, 301, 326, 329, 342, 346, 352, 369, 386, 391, 399, 400, 413, 416, 448, 504, 504, 758, 774, 814, 828, 846, 895, 911], "q = (1/2, 0, 0)": [41, 45, 49, 57, 66, 67, 78, 80, 84, 91, 100, 106, 116, 121, 133, 135, 137, 145, 164, 184, 192, 209, 214, 224, 242, 250, 286, 304, 304, 320, 334, 337, 347, 351, 364, 376, 377, 395, 397, 441, 450, 473, 486, 488, 744, 790, 798, 825, 852, 900, 912], "q = (1/2, 1/2, 0)": [45, 50, 50, 54, 56, 69, 74, 76, 81, 84, 92, 104, 113, 126, 133, 137, 142, 154, 172, 179, 187, 206, 223, 246, 279, 281, 292, 301, 312, 322, 327, 333, 348, 356, 368, 386, 390, 393, 404, 444, 451, 451, 466, 490, 731, 787, 793, 823, 865, 901, 904]}, "dispersion_cm-1": {"(ζ, 0, 0)": {"ζ = 0": [0, 0, 0, 49, 53, 56, 68, 82, 87, 92, 102, 110, 118, 124, 129, 139, 141, 150, 158, 176, 191, 212, 227, 227, 233, 237, 263, 294, 298, 303, 321, 330, 336, 346, 365, 367, 397, 408, 420, 425, 433, 466, 501, 513, 734, 775, 824, 829, 865, 895, 906], "ζ = 1/4*": [27, 30, 40, 50, 61, 68, 70, 83, 88, 92, 93, 104, 112, 121, 136, 140, 144, 151, 160, 179, 188, 207, 219, 224, 243, 252, 262, 301, 307, 313, 326, 332, 340, 350, 359, 368, 389, 399, 414, 432, 446, 462, 493, 507, 739, 779, 813, 829, 856, 899, 909], "ζ = 1/2": [41, 45, 49, 57, 66, 67, 78, 80, 84, 91, 100, 106, 116, 121, 133, 135, 137, 145, 164, 184, 192, 209, 214, 224, 242, 250, 286, 304, 304, 320, 334, 337, 347, 351, 364, 376, 377, 395, 397, 441, 450, 473, 486, 488, 744, 790, 798, 825, 852, 900, 912]}, "(0, ζ, 0)": {"ζ = 0": [0, 0, 0, 49, 53, 56, 78, 82, 88, 91, 92, 106, 121, 124, 133, 139, 141, 148, 158, 166, 191, 200, 227, 233, 237, 263, 264, 290, 298, 304, 323, 330, 334, 344, 365, 366, 378, 397, 408, 425, 454, 466, 502, 513, 758, 775, 824, 828, 860, 895, 906], "ζ = 1/4*": [24, 27, 44, 47, 61, 70, 75, 80, 85, 92, 95, 102, 111, 113, 136, 142, 150, 152, 156, 169, 191, 207, 215, 226, 239, 261, 277, 301, 302, 312, 325, 329, 331, 355, 368, 372, 378, 402, 409, 413, 443, 455, 501, 512, 762, 775, 816, 830, 847, 896, 909], "ζ = 1/2": [39, 49, 52, 56, 58, 69, 72, 87, 88, 98, 103, 107, 114, 125, 129, 132, 138, 142, 174, 175, 180, 203, 212, 223, 236, 257, 277, 300, 315, 315, 337, 347, 356, 360, 361, 371, 382, 396, 400, 411, 430, 450, 499, 510, 764, 776, 815, 820, 842, 896, 910]}, "(0, 0, ζ)": {"ζ = 0": [0, 0, 0, 50, 53, 56, 67, 82, 88, 90, 92, 109, 112, 124, 139, 141, 143, 149, 158, 188, 191, 202, 223, 227, 233, 237, 263, 290, 298, 302, 306, 324, 330, 337, 353, 365, 367, 397, 408, 425, 466, 498, 513, 521, 717, 775, 789, 824, 884, 895, 953], "ζ = 1/4*": [21, 26, 35, 47, 53, 64, 71, 80, 84, 90, 95, 111, 112, 127, 133, 139, 147, 150, 157, 183, 195, 196, 207, 233, 238, 240, 261, 286, 296, 299, 317, 321, 332, 340, 352, 357, 370, 399, 409, 424, 465, 496, 514, 521, 717, 775, 789, 824, 884, 895, 953], "ζ = 1/2": [32, 34, 39, 52, 60, 70, 77, 80, 82, 85, 97, 113, 116, 124, 132, 133, 148, 153, 157, 179, 194, 197, 202, 238, 239, 241, 263, 285, 292, 294, 315, 329, 334, 344, 347, 353, 371, 400, 409, 424, 465, 495, 516, 521, 717, 775, 789, 824, 884, 895, 953]}}, "density_of_states": {"bin_width_cm-1": 50, "percent_of_modes": [6, 16, 12, 8, 7, 6, 11, 9, 5, 5, 2, 0, 0, 0, 1, 3, 4, 3, 2, 0]}, "mean_frequency_cm-1": 313, "mean_frequency_by_element_cm-1": {"Bi": 96, "V": 406, "O": 375}, "debye_temperature_of_the_mean_frequency_K": 600, "widest_gap_cm-1": 196, "branch_groups": [{"branches": 44, "range_cm-1": [0, 521], "kinetic_energy_percent": {"O": 63, "Bi": 27}}, {"branches": 5, "range_cm-1": [717, 887], "kinetic_energy_percent": {"O": 70, "V": 30}}, {"branches": 2, "range_cm-1": [894, 953], "kinetic_energy_percent": {"O": 88, "V": 12}}], "zero_point_energy_meV_per_atom": 58.2, "vibrational_free_energy_meV_per_atom": {"50 K": 58, "100 K": 54, "200 K": 40, "298 K": 17, "600 K": -91, "1000 K": -291}, "vibrational_entropy_J_per_K_mol_atoms": {"50 K": 3.6, "100 K": 9.2, "200 K": 18.8, "298 K": 26.2, "600 K": 41.5, "1000 K": 53.6}, "isochoric_heat_capacity_J_per_K_mol_atoms": {"50 K": 5.6, "100 K": 10.8, "200 K": 16.9, "298 K": 20.0, "600 K": 23.3, "1000 K": 24.3}, "isochoric_specific_heat_at_298_K_J_per_g_K": 0.305, "mean_on_site_force_constant_N_per_m": {"Bi": 166, "V": 747, "O": 183}, "rms_displacement_along_one_axis_at_298_K_Å": null, "rms_displacement_along_one_axis_at_0_K_Å": null, "rms_displacement_by_axis_at_298_K_Å": null}, "ground_state": {"method": "r²SCAN", "program": "dft", "energy_above_hull_meV_per_atom": 11, "magnetic_order": "none"}, "notes_on_the_results": {"notes": ["No mode is imaginary at the wavevectors that were calculated. Between them the interpolation dips to 9i cm⁻¹ in a few modes, which is probably its own error. Calculated directly at q = (1/8, 1/8, 0), where it gave 7i, the lowest mode is 20 cm⁻¹.", "The zone's boundary is listed only where a wave doubles the cell. The softest mode there has 95% of its kinetic energy on Bi, and moves the atoms mostly along a. Bi moves furthest.", "The displacements are unsettled and may be far off, and the sums at 50 to 200 K are less sure than the rest, since they rest on the longest waves, which the interpolation makes too soft.", "The dispersion's lines are in the reciprocal axes of the conventional cell, and run from Γ up to the wave that doubles the primitive cell. A point with * is interpolated, which is least sure for the lowest branches, and can make a real mode imaginary. At ζ = 0 the longitudinal modes have their shift for that direction. Here the interpolation may well make the lowest modes too soft.", "The remaining notes are on the crystal's structure and ground state.", "Such an estimate is often off by about 10 meV per atom. The estimate rests on a structure that a learned potential relaxed, and DFT didn't.", "Another structure of this formula, one from the Materials Project in space group P2_1/c, lies 5 meV per atom below the crystal.", "Without spin–orbit coupling, a wide gap in r²SCAN of an oxide of Bi is typically within about 10% of the measured edge of absorption."]}, "run_times": {"this_property": ["r²SCAN single point, 271 runs: from 10 s (17 atoms, 96 k-points) to 5.4 min (136 atoms, 12 k-points) on 16 vCPUs, summing to 3.8 h.", "r²SCAN DFPT permittivity and Born charges with their ground state (17 atoms, 72 k-points, further k-points of its own for the field's response): 49 s on 16 vCPUs (AMD EPYC).", "phonopy, phonon spectrum and thermal properties from given force constants (17 atoms): 7 s on 4 vCPUs (AMD EPYC).", "phonopy, phonon density of states from given force constants (17 atoms): 4 s on 4 vCPUs (AMD EPYC).", "phonopy, phonon dispersion from given force constants (17 atoms): 2 s on 4 vCPUs (AMD EPYC).", "Together these used 60 vCPU-hours."]}}